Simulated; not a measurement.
{"material": "amorphous TiO₂", "defect": "Si in place of O", "method": "These results are calculated by density functional theory, in the hybrid HSE06 unless a key names another functional. The film is modelled by 6 periodic cells, with no surface, which were chosen from 8 for a low energy and a wide gap. First the learned potential PET-MAD-S 1.6 quenched them from the melt at about 50 K/ps, with springs to keep hot anions from pairing. r²SCAN then aged each by keeping whichever of over 100 local disturbances lowered it, and r²SCAN+rVV10 relaxed it to zero stress. Plain r²SCAN then relaxed its atoms once more. Each site is a random O atom of a cell. The film only relaxes about the defect, and isn't melted or annealed with it, so an impurity that was there during growth may be bonded otherwise. Our plane-wave PAW DFT code relaxed each charge at fixed volume and spin, first in r²SCAN (500 eV) from distorted starts and from the neighbouring charges' structures, and then in HSE06 (450 eV) from the best of those, at Γ. Spin–orbit coupling and zero-point motion are left out. Charged cells have Kumagai and Oba's correction, and vertical levels that of Gake et al., both in our own code, with the film's dielectric constants from perturbation theory in r²SCAN, at Γ in one to three of its cells. A carrier that is trapped away from the defect gets a point charge of its own, even in a neutral cell. Where such a neutral has one pair and no spin, the defect's point charge is shifted by the dipole of the ions' moves. With a distant carrier the correction is rough, and can be off by more than the error stated below.", "known_error": "In our tests, mostly on vacancies, H and main-group guests in oxides and nitrides, a site's thermodynamic level in HSE06 moved by 0.05 eV in VASP at the same structures (root mean square), by 0.2 in a cell four times as large, and by 0.2 with 60% more starts, which moved a mean of six sites by 0.1. Most hardly moved, and a few by 1 eV or more. Those starts moved HSE06's vertical levels by 0.4 eV, and formation energies in both HSE06 and r²SCAN by 0.2, apart from two sites in Si₃N₄. Where we compared them, HSE06's gaps of such cells lay from about 1.5 eV under measured ones (SiO₂ and AlN) to about 1 over (Nb₂O₅), so whether a level near an edge is in a real film's gap isn't settled.", "check_against_measurements": "In HSE06, eleven vertical levels in amorphous oxides were 0.9 eV from measured absorption, photoemission and detrapping energies (root mean square), which misses our bar of 0.6, though an absorption also has the attraction that these leave out. The error in a change was 1.2 eV, against 2.1 for predicting none. HSE06's thermodynamic levels in two silicate glasses failed against redox potentials in melts: under 80% of pairs were in order, and changes were worse than predicting none. A melt compensates each charge and these cells don't, and the errors follow the defect's charge, by about 1 eV for each unit.", "definitions": "A level is the Fermi level at which two relaxed charges are equal in energy, whatever barrier lies between them. A vertical level keeps the atoms of its first charge, and has no attraction between electron and hole. Each method's edges are its own highest filled and lowest empty levels of the same cell with nothing added. They can be tail states, and they and the film's own traps can lie on the miscoordinated atoms that a fast quench leaves. U is the level at which a charge gains an electron less that at which it loses one. It is given only at sites where every carrier is on or beside the defect, so its mean needn't be the difference of the mean levels. A carrier counts as spread if under about half of it lies in a sphere of 15 atoms' volume. So small a cell can't hold a shallow, hydrogen-like state. A state with no unpaired electron is spin-restricted. Each method has its own state of each charge, which is the lowest that it found before any correction, except that one with a spread carrier has to be 0.7 eV lower to count, and one with a carrier trapped elsewhere 0.5 eV. Charges that weren't tried can be lower, as the film itself can trap further carriers. A bond is any contact within 0.45 Å of the covalent radii's sum that no third atom bridges at over 80°. But two cations, or two anions, that have two N or O neighbours in common count as bonded only if they share a filled orbital near the gap. Formation energies have the Fermi level at the method's own valence edge, and exchange atoms with Si and O₂ molecules. They leave out what the glass itself gained, where undoing the defect shows a gain.", "charges_tried": ["+2", "+1", "0", "−1", "−2"], "sites": 6, "levels": [{"charges": "+2/+1", "above_valence_edge_in_hse06_ev": null, "below_conduction_edge_in_hse06_ev": null, "above_valence_edge_by_site_in_hse06_ev": [3.5, null, 3.56, null, 3.41, 3.43], "above_valence_edge_in_r2scan_ev": null, "notes_on_hse06": ["At 4 of the 6 sites a carrier lies mainly on the film's atoms beyond the defect's first neighbours at charge +2 and +1, in a trap that the film has anyway or that the defect made.", "At 2 of the 6 sites there is no value, as our model of point charges can't reliably place the carriers of charge +2 and +1."]}, {"charges": "+1/0", "above_valence_edge_in_hse06_ev": null, "below_conduction_edge_in_hse06_ev": null, "above_valence_edge_by_site_in_hse06_ev": [null, null, 3.64, null, null, 3.47], "notes_on_hse06": ["At 2 of the 6 sites there is no value, as our model of point charges can't reliably place the carriers of charge 0.", "At 2 of the 6 sites there is no value, as our model of point charges can't reliably place the carriers of charge +1 and 0.", "At 2 of the 6 sites a carrier lies mainly on the film's atoms beyond the defect's first neighbours at charge +1 and 0, in a trap that the film has anyway or that the defect made."]}, {"charges": "0/−1", "above_valence_edge_in_hse06_ev": null, "below_conduction_edge_in_hse06_ev": null, "above_valence_edge_by_site_in_hse06_ev": [null, null, null, null, null, 3.57], "notes_on_hse06": ["At 3 of the 6 sites there is no value, as our model of point charges can't reliably place the carriers of charge 0 and −1.", "At 1 of the 6 sites there is no value, as our model of point charges can't reliably place the carriers of charge −1.", "At 1 of the 6 sites there is no value, as our model of point charges can't reliably place the carriers of charge 0.", "At 1 of the 6 sites a carrier lies mainly on the film's atoms beyond the defect's first neighbours at charge 0 and −1, in a trap that the film has anyway or that the defect made."]}, {"charges": "−1/−2", "above_valence_edge_in_hse06_ev": null, "below_conduction_edge_in_hse06_ev": null, "above_valence_edge_by_site_in_hse06_ev": [null, null, null, null, null, 3.81], "notes_on_hse06": ["At 3 of the 6 sites there is no value, as our model of point charges can't reliably place the carriers of charge −1 and −2.", "At 1 of the 6 sites there is no value, as our model of point charges can't reliably place the carriers of charge −1.", "At 1 of the 6 sites there is no value, as our model of point charges can't reliably place the carriers of charge −2.", "At 1 of the 6 sites a carrier lies mainly on the film's atoms beyond the defect's first neighbours at charge −1 and −2, in a trap that the film has anyway or that the defect made."]}, {"charges": "+1/−1", "above_valence_edge_in_hse06_ev": null, "below_conduction_edge_in_hse06_ev": null, "above_valence_edge_by_site_in_hse06_ev": [null, null, null, null, 3.77, 3.52], "notes_on_hse06": ["At 2 of the 6 sites there is no value, as our model of point charges can't reliably place the carriers of charge −1.", "At 2 of the 6 sites there is no value, as our model of point charges can't reliably place the carriers of charge +1 and −1.", "At 2 of the 6 sites a carrier lies mainly on the film's atoms beyond the defect's first neighbours at charge +1 and −1, in a trap that the film has anyway or that the defect made."]}, {"charges": "0/−2", "above_valence_edge_in_hse06_ev": null, "below_conduction_edge_in_hse06_ev": null, "above_valence_edge_by_site_in_hse06_ev": [null, null, 3.82, null, null, 3.69], "notes_on_hse06": ["At 4 of the 6 sites there is no value, as our model of point charges can't reliably place the carriers of charge 0 and −2.", "At 2 of the 6 sites a carrier lies mainly on the film's atoms beyond the defect's first neighbours at charge 0 and −2, in a trap that the film has anyway or that the defect made."]}, {"charges": "+1/−2", "above_valence_edge_in_hse06_ev": null, "below_conduction_edge_in_hse06_ev": null, "above_valence_edge_by_site_in_hse06_ev": [null, null, 3.76, null, null, 3.62], "notes_on_hse06": ["At 2 of the 6 sites there is no value, as our model of point charges can't reliably place the carriers of charge −2.", "At 2 of the 6 sites there is no value, as our model of point charges can't reliably place the carriers of charge +1 and −2.", "At 2 of the 6 sites a carrier lies mainly on the film's atoms beyond the defect's first neighbours at charge +1 and −2, in a trap that the film has anyway or that the defect made."]}], "states_in_hse06": [{"charge": "+2", "sites_by_where_its_carriers_lie": {"some trapped elsewhere in the film": 6}, "sites_where_it_is_the_lowest_of_the_charges_tried_somewhere_in_the_gap": 1, "sites_where_the_lowest_charge_is_unknown_as_one_has_no_energy": 5, "sites_by_unpaired_electrons": {"2": 6}, "sites_by_element_with_most_spin": {"Ti": 6}, "sites_with_a_new_bond_between_anions": {"O–Si": 6}, "spin_on_the_added_Si_where_the_state_has_unpaired_electrons": {"mean": 0.0, "standard_deviation": 0.0, "sites": 6}, "bonds_of_the_added_Si": {"O": {"mean_number": 3.5, "mean_length_angstrom": 1.68}, "Ti": {"mean_number": 0.7, "mean_length_angstrom": 2.67}}, "formation_energy_in_r2scan_ev": null}, {"charge": "+1", "sites_by_where_its_carriers_lie": {"some trapped elsewhere in the film": 6}, "sites_where_it_is_the_lowest_of_the_charges_tried_somewhere_in_the_gap": 1, "sites_where_the_lowest_charge_is_unknown_as_one_has_no_energy": 5, "sites_by_unpaired_electrons": {"3": 3, "1": 3}, "sites_by_element_with_most_spin": {"Ti": 6}, "sites_with_a_new_bond_between_anions": {"O–Si": 6}, "spin_on_the_added_Si_where_the_state_has_unpaired_electrons": {"mean": 0.0, "standard_deviation": 0.01, "sites": 6}, "bonds_of_the_added_Si": {"O": {"mean_number": 3.5, "mean_length_angstrom": 1.68}, "Ti": {"mean_number": 0.7, "mean_length_angstrom": 2.67}}, "formation_energy_in_r2scan_ev": null}, {"charge": "0", "sites_by_where_its_carriers_lie": {"some trapped elsewhere in the film": 6}, "sites_where_it_is_the_lowest_of_the_charges_tried_somewhere_in_the_gap": 1, "sites_where_the_lowest_charge_is_unknown_as_one_has_no_energy": 5, "sites_by_unpaired_electrons": {"2": 6}, "sites_by_element_with_most_spin": {"Ti": 6}, "sites_with_a_new_bond_between_anions": {"O–Si": 6}, "spin_on_the_added_Si_where_the_state_has_unpaired_electrons": {"mean": 0.01, "standard_deviation": 0.01, "sites": 6}, "bonds_of_the_added_Si": {"O": {"mean_number": 3.3, "mean_length_angstrom": 1.66}, "Ti": {"mean_number": 0.7, "mean_length_angstrom": 2.68}}}, {"charge": "−1", "sites_by_where_its_carriers_lie": {"some trapped elsewhere in the film": 6}, "sites_where_it_is_the_lowest_of_the_charges_tried_somewhere_in_the_gap": 1, "sites_where_the_lowest_charge_is_unknown_as_one_has_no_energy": 5, "sites_by_unpaired_electrons": {"1": 6}, "sites_by_element_with_most_spin": {"Ti": 6}, "sites_with_a_new_bond_between_anions": {"O–Si": 6}, "spin_on_the_added_Si_where_the_state_has_unpaired_electrons": {"mean": 0.0, "standard_deviation": 0.01, "sites": 6}, "bonds_of_the_added_Si": {"O": {"mean_number": 3.3, "mean_length_angstrom": 1.66}, "Ti": {"mean_number": 0.7, "mean_length_angstrom": 2.69}}}, {"charge": "−2", "sites_by_where_its_carriers_lie": {"some trapped elsewhere in the film": 6}, "sites_where_it_is_the_lowest_of_the_charges_tried_somewhere_in_the_gap": 1, "sites_where_the_lowest_charge_is_unknown_as_one_has_no_energy": 5, "sites_by_unpaired_electrons": {"2": 6}, "sites_by_element_with_most_spin": {"Ti": 6}, "sites_with_a_new_bond_between_anions": {"O–Si": 6}, "spin_on_the_added_Si_where_the_state_has_unpaired_electrons": {"mean": 0.0, "standard_deviation": 0.01, "sites": 6}, "bonds_of_the_added_Si": {"O": {"mean_number": 3.3, "mean_length_angstrom": 1.66}, "Ti": {"mean_number": 0.7, "mean_length_angstrom": 2.69}}, "formation_energy_in_r2scan_ev": null}], "film": {"cells": 6, "atoms_in_a_cell": {"O": 72, "Ti": 36}, "atoms_of_all_its_cells_by_number_of_bonds_in_r2scan": {"O": {"2": 92, "3": 292, "4": 48}, "Ti": {"4": 3, "5": 57, "6": 137, "7": 19}}, "density_in_r2scan_rvv10_g_per_cm3": 3.85, "static_dielectric_constant_in_r2scan": 33.0, "electronic_dielectric_constant_in_r2scan": 5.6, "gap_in_hse06_ev": 4.24, "gap_in_r2scan_ev": 2.98, "cells_found_to_trap_one_hole_stably_with_nothing_added_in_hse06": "6 of 6", "level_of_that_hole_above_valence_edge_in_hse06_ev": {"mean": 1.12, "standard_deviation": 0.08, "sites": 6}, "cells_found_to_trap_one_electron_stably_with_nothing_added_in_hse06": "6 of 6", "level_of_that_electron_above_valence_edge_in_hse06_ev": {"mean": 3.54, "standard_deviation": 0.08, "sites": 6}}, "run_times": ["a batch of r²SCAN relaxations in our DFT code, 216 runs (108 atoms): 12 to 2,189 s each on 16 vCPUs (AMD EPYC, Intel Xeon).", "a batch of HSE06 relaxations in our DFT code, 74 runs (2 to 108 atoms): 22 to 1,427 s each on 16 vCPUs (AMD EPYC, Intel Xeon).", "a further r²SCAN relaxation in our DFT code, 142 runs (108 atoms): 42 to 1,872 s each on 4 vCPUs (Intel Xeon).", "a further HSE06 relaxation in our DFT code, 55 runs (108 atoms): 110 to 1,955 s each on 8 vCPUs (Intel Xeon).", "a further HSE06 relaxation in our DFT code, 4 runs (108 atoms): 103 to 2,899 s each on 16 vCPUs (Intel Xeon).", "a further r²SCAN relaxation in our DFT code, 6 runs (108 atoms): 26 to 125 s each on 16 vCPUs (Intel Xeon).", "a further r²SCAN relaxation in our DFT code, 10 runs (108 atoms): 46 to 224 s each on 8 vCPUs (Intel Xeon).", "a further r²SCAN relaxation in our DFT code, 2 runs (108 atoms): 77 to 143 s each on 5 vCPUs (Intel Xeon).", "a further r²SCAN relaxation in our DFT code (108 atoms): 150 s on 6 vCPUs (Intel Xeon)."]}